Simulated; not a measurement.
{"formula": "Rb5LiBi2", "space_group": "P6_3/mmc", "property": "orbital make-up of the electronic states", "method": {"name": "r²SCAN+rVV10, with Löwdin's projections of the states", "program": "our DFT code", "known_error": "In our tests on 61 crystals, our DFT code and VASP agreed within 0.05 eV on a centre and 1 point on a share nine times in ten, but another choice of orbitals often changes a share by 10 to 60% of itself, and typically moves a centre by 0.1 eV, or by 0.3 for an early metal's d and 0.7 for a metal's p."}, "notes": ["Our DFT code projects the states on free atoms' orbitals, made orthogonal by Löwdin's method, and our own script averages over energy, so counts and shares are approximate.", "A shell's centre is the mean energy of the middle 80% of its filled states, over all its element's atoms, and its marks are the means around their 10% and 90% points. Its count includes its share of the bonds, so a formally empty shell has one too.", "Energies are from the valence-band top, and states are counted down to −17 eV. A shell may have gaps between its marks, so its centre is a mean and needn't be a level. Weight in a distant band can pull a mark far out, and the centre too.", "The shares of the highest filled and the lowest empty state are means over any states that are degenerate with them. Those within 0.3 eV can differ, since a flatter band nearby can outweigh that state.", "These states are calculated without spin–orbit coupling, which would split Bi 6p and Rb 4p, and could mix or swap the make-up of the band edges.", "The remaining notes are on the crystal's structure and ground state.", "Without spin–orbit coupling, the gap in r²SCAN+rVV10 of a compound of Pb, Bi or Po can be far wider than the real one, as it is in PbTe and Bi₂Te₃.", "With spin–orbit coupling a gap in r²SCAN+rVV10 is usually too narrow, so it needn't be nearer the real one than the gap without."], "caution": "Some of these results are doubtful; see the notes after them.", "values": {"filled_shells": {"Rb 4p": {"electrons_per_atom": 6.0, "centre_eV": -12.25, "lower_mark_eV": -12.7, "upper_mark_eV": -12.0}, "Bi 6s": {"electrons_per_atom": 1.8, "centre_eV": -9.11, "lower_mark_eV": -9.2, "upper_mark_eV": -9.1}, "Bi 6p": {"electrons_per_atom": 4.7, "centre_eV": -0.49, "lower_mark_eV": -1.1, "upper_mark_eV": -0.1}}, "shares_within_0.3_eV_of_the_valence_band_top_percent": {"Bi 6p": 91, "the rest": 9}, "shares_within_0.3_eV_of_the_conduction_band_bottom_percent": {"Bi 6p": 15, "Bi 6s": 14, "the rest": 71}, "shares_of_the_highest_filled_state_percent": {"Bi 6p": 95, "the rest": 5}, "shares_of_the_lowest_empty_state_percent": {"Bi 6s": 17, "Bi 6p": 1, "the rest": 82}}, "structure": {"cell": {"a": 6.383, "c": 21.247}, "sites": [["Rb", "2c", "1/3", "2/3", 0.25], ["Rb", "4e", 0, 0, 0.1367], ["Rb", "4f", "1/3", "2/3", 0.0519], ["Li", "2d", "1/3", "2/3", 0.75], ["Bi", "4f", "1/3", "2/3", 0.6241]], "relaxed_in": "r²SCAN+rVV10", "starting_structure": "a calculated one from the Alexandria database"}, "ground_state": {"method": "r²SCAN+rVV10", "program": "our DFT code", "energy_above_hull_meV_per_atom": 18, "magnetic_order": "none"}, "notes_on_the_results": {"notes": ["The highest energy at which Rb 4p holds most of the states is −11.99 eV, and the next band begins 2.70 eV above that.", "The rest of the states lies in shells that aren't named, such as most elements' outer s, or in no orbital, as between the atoms. At the conduction-band bottom it is so large that the named shells are a poor description. Most metals' empty p shells aren't projected on, so their neighbours' counts and shares take in part of that weight.", "The remaining notes are on the crystal's structure and ground state.", "Spin–orbit coupling takes the ground state's density of states at the Fermi level from 0.00 to 0.15 per eV per atom."]}, "run_times": {"this_property": ["Our DFT code, r²SCAN+rVV10 single point with density of states (16 atoms, 108 k-points, 300-point k-mesh for the density of states): 20 s on 16 vCPUs (AMD EPYC)."]}}